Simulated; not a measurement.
{"formula": "NaSO2", "space_group": "P2/c", "property": "relaxed structure and formation energy", "method": {"name": "r²SCAN", "program": "dft", "known_error": "On oxides and halides in our tests, it missed measured formation enthalpies by 0.07 eV per atom and volumes by 1% on average. Its competing phases and elements may have used any of our builds. Put on one zero, their energies agreed within 0.13 meV per atom in nine of ten, but about one magnetic run in fifty ended in another state."}, "notes": ["A learned potential took the relaxation's first steps, and DFT finished it. No distortion of lower symmetry was looked for, except any that an order of spins or orbitals brings, so the crystal may be unstable against one.", "The hull is built from a list of measured and predicted phases of these elements, in the same method. Most of those were relaxed by a learned potential and then loosely by DFT, which in a few left the potential's cell as it was.", "A label such as O1 counts that element's sites, in the structure's order.", "The formation energy is relative to bcc Na, orthorhombic S₈ and O₂ molecules.", "Our list of phases has no other structure of this formula, so none was compared.", "The gap in r²SCAN is typically 20 to 30% too narrow, by our tests."], "caution": "Some of these results are doubtful; see the notes after them.", "values": {"formation_energy_eV_per_atom": -1.538, "energy_above_hull_meV_per_atom": 185, "cohesive_energy_eV_per_atom": 3.97, "band_gap_eV": 2.7, "gap_is_direct": true, "least_direct_gap_eV": 2.7, "density_g_per_cm3": 2.44, "volume_Å3_per_atom": 14.79, "magnetic_order": "none", "dimensions_of_bonding": 3, "is_polar": false, "nearest_neighbours_Å": {"S–O": 1.51, "Na–O": 2.33}, "neighbours": {"Na": "6 O (5 at 2.33 to 2.42 and 1 at 2.90 Å), 1 Na at 3.23 Å and 2 S at 3.23 and 3.26 Å [3 more S at 3.46 to 3.50 Å]", "S": "2 O at 1.51 and 1.52 Å (109° apart), 1 S at 2.44 Å and 2 Na at 3.23 and 3.26 Å", "O1": "1 S at 1.52 Å and 3 Na (2 at 2.35 and 1 at 2.42 Å)", "O2": "1 S at 1.51 Å and 3 Na (1 at 2.33, 1 at 2.34 and 1 at 2.90 Å)"}, "lowest_mixture_of_other_formulas": [{"formula": "Na2SO4", "space_group": "Fddd", "share_of_atoms": 0.875, "formation_energy_eV_per_atom": -1.969, "structure_is_from": "the Materials Project"}, {"formula": "S", "share_of_atoms": 0.125}], "energy_above_that_mixture_meV_per_atom": 185}, "measured": ["Measured at an unlisted temperature: a = 6.404 Å, b = 6.559 Å, c = 6.586 Å and β = 119.51° (Dunitz, Acta Crystallographica 9, 579, 1956; COD 2310568). The relaxed volume is 1.7% smaller. In the measured cell, the relaxed fractional coordinates put every atom within 0.04 Å of its measured place.", "Measured: density 2.37 g/cm³.", "Measured: formation enthalpy -1232 kJ/mol for Na2S2O4 (298.15 K, evaluated thermochemical data).", "Measured: formation enthalpy -1.596 eV/atom (298 K).", "Measured: volume 15.05 Å³/atom (diffraction)."], "structure": {"cell": {"a": 6.414, "b": 6.438, "c": 6.588, "beta": 119.54}, "sites": [["Na", "4g", 0.237, 0.1506, 0.0212], ["S", "4g", 0.3073, 0.3474, 0.5705], ["O", "4g", 0.1801, 0.1895, 0.6428], ["O", "4g", 0.3833, 0.2414, 0.413]], "relaxed_in": "r²SCAN", "before_relaxation": {"source": "a measured one from the Crystallography Open Database", "space_group": "P2/c", "cell": {"a": 6.404, "b": 6.559, "c": 6.586, "beta": 119.51}, "sites": [["Na", "4g", 0.2374, 0.149, 0.025], ["S", "4g", 0.3113, 0.3443, 0.574], ["O", "4g", 0.1847, 0.193, 0.645], ["O", "4g", 0.3847, 0.2375, 0.4144]]}}, "notes_on_the_results": {"notes": ["In a separate calculation of its elastic constants at 0 K, a strain lowered the structure's energy, so it came out mechanically unstable. These values are for it undistorted.", "Through its 6 O, Na shares edges with 6 Na. That count leaves out S.", "The relaxed crystal is itself among the listed phases, one from the Materials Project, and the Materials Project or the COD lists a sample in its space group.", "No moments survive from a start with parallel spins.", "The band gap is direct, at the zone-boundary point k = (0.5, 0.5, 0). Here k is in the reciprocal axes of the conventional cell."]}, "run_times": {"relaxation_and_ground_state": ["r²SCAN single point (16 atoms, 36 k-points, spin-polarised): 11 s on 4 vCPUs (AMD EPYC).", "r²SCAN relaxation, 2 runs (16 atoms): 9 s (36 k-points, 9 steps) and 9 s (180 k-points, 2 steps) on 16 vCPUs (AMD EPYC).", "r²SCAN single point with band energies (16 atoms, 36 k-points, bands at 111 k-points): 9 s on 16 vCPUs (AMD EPYC).", "r²SCAN single point with band energies, 2 runs (16 atoms, 36 k-points): 8 s (bands at 9 k-points) and 9 s (bands at 16 k-points) on 4 vCPUs (AMD EPYC).", "Together these used 9.1 vCPU-minutes."]}}